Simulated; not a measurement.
{"what": "The passage of one Ag atom through graphene with a four-atom hole (one C and its three neighbours).", "series": ["Metals through graphene with a four-atom hole (one C and its three neighbours) (the metal changes)", "Ag through openings in graphene (the opening changes)"], "method": "Plane-wave PAW DFT in our DFT code, with a smooth cutoff about 420 eV, Gaussian smearing of 0.05 eV, a dipole correction and a search for lower electronic states at each minimum and top. Structures, and every value that names no other method, are from r²SCAN+rVV10 on a shifted 2×2 k-mesh, at its own lattice constant. The values of HSE06+rVV10, rev-vdW-DF2, RPBE are single points at those structures, and not their own minima or saddles. HSE06's rVV10 has our DFT code's own fitted damping. RPBE has no dispersion. Each value under energies includes the change that r²SCAN+rVV10 gave on a shifted 4×4 k-mesh. The periodic cell is neutral, with one guest, and the sheet free-standing, with no substrate, metal film or field. Energies are static, with no zero-point or thermal terms, and with collinear spin and no spin–orbit coupling.", "search": "The learned potential PET-MAD-S 1.6 proposed the structures: it dropped the atom on up to ten spots of each face (or of one, where they're alike) and put it at 16 random places in the sheet, all within 3.0 Å of the defect's middle, and relaxed 3 ways through, of which 1 had its minima relaxed in DFT. The minima and tops given here were then relaxed in r²SCAN+rVV10, with every atom free and the cell fixed, the tops by a climbing elastic band. The atom was also dropped into the widest channel in r²SCAN+rVV10 itself. The path is the lowest over all those hops, which may be joined through copies by symmetry. Hops that looked far lower than the highest weren't climbed. No path was tried on which the atom stays behind in place of one of the sheet's, so a lower route may exist.", "lab_check": "The barriers are unchecked, as we found no measured one for a metal's passage through a known opening. Against related measurements, mostly on supported sheets or bulk crystals, r²SCAN+rVV10 missed two of our marks. Taking a top under the free atom's energy plus 0.3 eV as passable, it gave 4 of 5 reported outcomes (3 of them inferred with DFT's help), but not the only one that was blocked, Au at bilayer silica. For K on graphene it gave a binding 46% (0.46 eV) stronger, and a height just over 7% lower, than those on graphite, against marks of 25% and 7%. It met our marks on 6 bond lengths in graphene's holes (1.2% off on average; 4 are EXAFS fits of N-doped carbon powders) and on adatoms' sites and magnetism (5 of 6 right, but not Co's site).", "known_errors": "The search can miss a lower path or minimum. A second one, with other random starts and twice the effort, moved 5 of 58 random cases' barriers by over 0.1 eV: one down by 0.4 eV (53%), and four up by 8 to 14%. Another learned potential led DFT to a barrier over 0.1 eV lower in 2 of 27 (by 4 to 5%), and to such a deeper minimum in 1 of 28 (by 7% of its binding). Cells about twice as large moved 10 barriers by 0.05 eV on average (1.5% of their mean, but 45% of the smallest), and their binding energies by up to 7%, though the cases that depend most on the k-mesh weren't among them. In 4 cases VASP, on the same structures, differed by up to 0.02 eV in the barrier (at most 8%) and up to 0.13 eV in the binding energy (29% of that one).", "definitions": "A minimum counts if the guest has pulled none of the sheet's atoms from its place and lies within 3.8 Å of the defect's axis, or else only where no other was found. A landing is the lowest such one that an atom dropped from that side relaxed into, which can lie within the sheet, or at which the proposed paths stopped at over 0.5 Å from the middle on that side, if the way from there has the same top. A barrier is the path's top over that landing, so it leaves out the energy to get away again afterwards. The binding energy is the free atom's and the empty sheet's, less that of the deepest minimum that counts, which needn't lie on the path. A height is over the sheet's middle plane, as that lies about the atom. The solid metal is fcc Ag.", "empty_sheet": {"cell": "C68", "unstrained_lattice_constant_A": 2.455, "faces_are_alike": true, "widest_straight_channel_radius_to_the_nuclei_A": 2.25, "buckling_A": 0.0, "cell_moment_muB": {"r²SCAN+rVV10": 1.0, "HSE06+rVV10": 1.0, "rev-vdW-DF2": 0.0, "RPBE": 0.0}, "about_the_moments": "On the finer k-mesh r²SCAN+rVV10 gives the cell 1.22 μB, so these moments, and the splitting of any levels, come partly from the coarser one.", "work_function_of_the_upper_face_eV": 4.83, "about": "This is the lowest form that was found from starts near the plain cut. One whose atoms have hopped to other sites could be lower.", "largest_move_as_the_opening_relaxed_A": 0.43}, "free_atom_moment_muB": {"r²SCAN+rVV10": 1.0, "HSE06+rVV10": 1.0, "rev-vdW-DF2": 1.0, "RPBE": 1.0}, "outcome": "In r²SCAN+rVV10 the opening holds the atom 1.0 eV more tightly than the perfect sheet does, so getting away costs more than passing.", "energies": {"barrier_from_above_eV": {"r²SCAN+rVV10": 0.06, "HSE06+rVV10": 0.14, "rev-vdW-DF2": 0.04, "RPBE": 0.14}, "binding_energy_eV": {"r²SCAN+rVV10": 1.25, "HSE06+rVV10": 0.94, "rev-vdW-DF2": 0.55, "RPBE": -0.55}, "top_over_the_free_atom_eV": {"r²SCAN+rVV10": -1.17, "HSE06+rVV10": -1.03, "rev-vdW-DF2": -0.72, "RPBE": 0.02}, "top_over_the_deepest_minimum_eV": {"r²SCAN+rVV10": 0.08}, "deepest_minimum_over_the_solid_metal_eV": {"r²SCAN+rVV10": 1.91}, "top_over_the_solid_metal_eV": {"r²SCAN+rVV10": 1.99}, "deepest_minimum_over_an_adatom_on_the_perfect_sheet_eV": {"r²SCAN+rVV10": -0.98, "HSE06+rVV10": -0.76, "rev-vdW-DF2": -0.39, "RPBE": 0.31}, "top_over_an_adatom_on_the_perfect_sheet_eV": {"r²SCAN+rVV10": -0.89, "HSE06+rVV10": -0.85, "rev-vdW-DF2": -0.55, "RPBE": -0.22}}, "landing_from_above": {"height_A": 1.38, "nearest_neighbours_A": {"C": [2.62, 2.62, 2.67, 2.67, 2.69, 2.69, 2.8, 2.8, 2.86]}, "guest_hirshfeld_moment_muB": 0.0, "guest_bader_charge_e": 0.66, "largest_move_of_a_sheet_atom_A": 0.05, "cell_moment_muB": {"r²SCAN+rVV10": 0.0, "HSE06+rVV10": 0.0, "rev-vdW-DF2": 0.0, "RPBE": 0.0}, "work_function_of_the_upper_face_eV": 4.43}, "deepest_minimum": {"height_A": -0.04, "nearest_neighbours_A": {"C": [2.02, 2.02]}, "guest_hirshfeld_moment_muB": 0.03, "guest_bader_charge_e": 0.67, "sheet_bonds_opened": ["C–C from 1.74 to 2.58 Å"], "largest_move_of_a_sheet_atom_A": 0.42, "cell_moment_muB": {"r²SCAN+rVV10": 1.0, "HSE06+rVV10": 1.0, "rev-vdW-DF2": 0.0, "RPBE": 0.0}, "about_the_moments": "On the finer k-mesh r²SCAN+rVV10 gives the cell 0.75 μB, so these moments, and the splitting of any levels, come partly from the coarser one.", "work_function_of_the_upper_face_eV": 4.49}, "top_of_the_path": {"height_A": 1.34, "nearest_neighbours_A": {"C": [2.23, 2.23]}, "guest_hirshfeld_moment_muB": 0.0, "guest_bader_charge_e": 0.63, "largest_move_of_a_sheet_atom_A": 0.22, "cell_moment_muB": {"r²SCAN+rVV10": 0.0, "HSE06+rVV10": 0.0, "rev-vdW-DF2": 0.0, "RPBE": 0.0}, "work_function_of_the_upper_face_eV": 4.39, "energy_of_bending_the_sheet_alone_eV": 0.42}, "path": {"about": "From above to below, in r²SCAN+rVV10, without the finer mesh. Energies count from the landing from above, and the images' include the smearing's entropy.", "steps": [{"minimum_eV": 0.0, "height_A": 1.38, "nearest_neighbours_A": {"C": [2.62, 2.62, 2.67, 2.67, 2.69, 2.69, 2.8, 2.8, 2.86]}}, {"hop": "climbed", "top_eV": 0.05, "images_height_A": [1.38, 1.34, 0.86, 0.4, -0.04], "images_eV": [0.03, 0.05, -0.02, -0.04, -0.04], "images_cell_moment_muB": [0.0, 0.0, 0.0, 1.0, 1.0]}, {"minimum_eV": -0.04, "height_A": -0.04, "nearest_neighbours_A": {"C": [2.02, 2.02]}}, {"hop": "a copy of another by symmetry", "top_eV": 0.05, "images_height_A": [0.04, -0.4, -0.86, -1.34, -1.38], "images_eV": [-0.04, -0.04, -0.02, 0.05, 0.03], "images_cell_moment_muB": [1.0, 1.0, 0.0, 0.0, 0.0]}, {"minimum_eV": 0.0, "height_A": -1.38, "nearest_neighbours_A": {"C": [2.62, 2.62, 2.67, 2.67, 2.69, 2.69, 2.8, 2.8, 2.86]}}], "crosses_this_far_from_the_axis_A": 0.5}, "structures": {"about": "Cartesian positions in Å, from r²SCAN+rVV10, of the guest and of 24 of the sheet's atoms about its way.", "cell": [[14.728, 0.0, 0.0], [-7.364, 12.755, 0.0], [0.0, 0.0, 14.0]], "empty": ["C -0.87 2.08 0.00", "C -1.16 3.49 0.00", "C 1.37 -1.79 0.00", "C 2.44 -2.75 0.00", "C 2.23 -0.29 0.00", "C 3.61 -0.74 0.00", "C 0.87 2.08 0.00", "C 2.08 1.20 0.00", "C 0.00 4.28 0.00", "C 1.16 3.49 0.00", "C 3.71 -2.14 0.00", "C 3.50 2.02 0.00", "C -4.84 -0.02 0.00", "C -3.61 -0.74 0.00", "C -2.44 -4.19 0.00", "C -1.20 -4.85 0.00", "C -3.71 -2.14 0.00", "C -2.44 -2.76 0.00", "C -2.24 -0.28 0.00", "C -3.50 2.02 0.00", "C -2.09 1.21 0.00", "C 0.00 -4.04 0.00", "C -1.37 -1.79 0.00", "C 0.00 -2.41 0.00"], "landing_from_above": ["Ag -0.03 -0.02 1.37", "C -0.89 2.09 -0.02", "C -1.16 3.51 0.00", "C 1.36 -1.82 -0.02", "C 2.45 -2.76 0.00", "C 2.26 -0.27 -0.01", "C 3.62 -0.74 0.01", "C 0.90 2.09 -0.01", "C 2.12 1.23 -0.02", "C 0.00 4.28 0.00", "C 1.16 3.50 0.01", "C 3.71 -2.14 0.01", "C 3.51 2.02 -0.01", "C -4.85 -0.02 0.01", "C -3.62 -0.75 0.02", "C -2.44 -4.19 0.01", "C -1.20 -4.86 0.00", "C -3.71 -2.14 0.02", "C -2.46 -2.76 0.01", "C -2.24 -0.29 -0.01", "C -3.50 2.02 -0.01", "C -2.11 1.22 -0.03", "C 0.00 -4.04 -0.01", "C -1.37 -1.80 -0.01", "C 0.00 -2.44 -0.03"], "deepest_minimum": ["Ag -0.47 -0.26 -0.04", "C -1.06 2.19 0.01", "C -1.19 3.57 0.00", "C 1.38 -1.99 0.01", "C 2.50 -2.81 0.00", "C 2.30 -0.24 0.00", "C 3.62 -0.76 0.00", "C 0.96 2.10 0.00", "C 2.15 1.23 0.01", "C 0.00 4.31 0.00", "C 1.16 3.51 0.00", "C 3.74 -2.16 0.00", "C 3.51 2.02 0.01", "C -4.89 0.02 0.00", "C -3.63 -0.68 -0.01", "C -2.42 -4.24 -0.01", "C -1.19 -4.93 0.00", "C -3.64 -2.10 -0.01", "C -2.40 -2.80 -0.01", "C -2.46 0.07 -0.01", "C -3.63 2.15 0.01", "C -2.34 1.46 0.01", "C 0.05 -4.21 0.01", "C -1.16 -2.16 -0.01", "C 0.10 -2.74 0.00"], "top_of_the_path": ["Ag -0.54 -0.32 1.34", "C -0.92 2.14 -0.03", "C -1.17 3.54 -0.02", "C 1.40 -1.84 -0.03", "C 2.48 -2.78 -0.02", "C 2.22 -0.32 -0.01", "C 3.61 -0.76 0.01", "C 0.86 2.08 -0.01", "C 2.07 1.19 -0.02", "C 0.00 4.30 0.00", "C 1.15 3.50 0.00", "C 3.73 -2.15 0.00", "C 3.48 2.01 -0.01", "C -4.87 0.00 0.03", "C -3.62 -0.71 0.07", "C -2.43 -4.21 0.03", "C -1.19 -4.88 -0.02", "C -3.68 -2.12 0.08", "C -2.43 -2.78 0.06", "C -2.35 -0.10 0.05", "C -3.54 2.08 -0.04", "C -2.19 1.34 -0.03", "C 0.03 -4.10 -0.04", "C -1.26 -1.98 0.03", "C 0.07 -2.55 -0.04"]}, "run_times": ["relaxation with r²SCAN+rVV10 in our DFT code (2 atoms): 4 s on 8 vCPUs (AMD EPYC).", "starting structures, relaxed by the learned potential PET-MAD-S 1.6 (68 atoms): 57 s on 4 vCPUs (AMD EPYC).", "r²SCAN+rVV10 relaxations in our DFT code, with searches for lower electronic states, 21 runs (68 to 69 atoms): 73 to 237 s each on 16 vCPUs (AMD EPYC).", "a search for resting places and paths, by the learned potential PET-MAD-S 1.6 (69 atoms): 383 s on 8 vCPUs (AMD EPYC).", "r²SCAN+rVV10 climbing elastic band in our DFT code, with a search for lower electronic states at its top (69 atoms): 699 s on 16 vCPUs (AMD EPYC).", "single points in our DFT code, with searches for lower electronic states, by r²SCAN+rVV10, rev-vdW-DF2, RPBE, 5 runs (1 to 69 atoms): 34 to 416 s each on 16 vCPUs (AMD EPYC, Intel Xeon).", "HSE06+rVV10 single point in our DFT code, started from r²SCAN+rVV10's, with searches for lower electronic states, 5 runs (1 to 69 atoms): 17 to 54 s each on one H200.", "single points in our DFT code, with searches for lower electronic states, by r²SCAN+rVV10 (68 atoms): 82 s on 16 vCPUs (AMD EPYC).", "r²SCAN+rVV10 relaxation of the solid metal in our DFT code (1 atoms): 7 s on 8 vCPUs (AMD EPYC)."]}